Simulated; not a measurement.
{"fragment": "Al(CH3)2", "formula": "AlC2H6", "covered_by": "Me-amd*, 4 in the cell, or 2.5 a nm²", "abbreviations": {"Me-amd": "N,N'-dimethylacetamidinate, C4H9N2"}, "face": "RuAl(100)", "about": "Part of a network of reactions for the thermal atomic layer deposition of RuAl on itself. The slab was cut from the crystal at rev-vdW-DF2's lattice (a = 2.993 Å), and is 8.8 Å thick, with its lowest 57% of atoms held and Al outermost. In rev-vdW-DF2 it had the lowest surface energy of 8 endings of 5 low-index faces that aren't polar, each in its smallest cell, at chemical potentials midway between those of the film's equilibria with its two neighbouring solids. In rev-vdW-DF2's tests of this slab with Cl, CO and an adatom, a finer k-mesh than the energies' moved an energy of adsorption by up to 0.02 eV (0.9%), a wider cell (where the site was the same) by 0.02 eV (0.9%), and more held layers by 0.02 eV (1.2%), where the percentages are of those energies' mean size.", "method": "Plane-wave PAW DFT in our DFT code. rev-vdW-DF2 made the structures and vibrations, from starts that learned potentials proposed, and r²SCAN+rVV10, optB88-vdW and RPBE are single points on those structures. optB88-vdW is close kin to rev-vdW-DF2, so their agreement shows little. RPBE has no dispersion, so it binds large fragments too weakly, to the slab and to each other. A star marks what is adsorbed. Energies are electronic, with no zero-point energy unless they say so. PET-MAD ran with D3 dispersion. The slab is Al72Ru54, with its lowest 72 atoms held, in a cell of 1.61 nm² by 27.5 Å, with a dipole correction. Its k-mesh is 2×2 shifted for structures and 3×3 for energies, which are extrapolated from a Gaussian smearing of 0.2 eV. Each energy had a search for lower electronic states. rev-vdW-DF2's also tested for a magnet, and the other methods have spin only where it found one. In a bond or a structure the slab's atoms are marked (s) and the layer's (l), and z is from the slab's highest atom under the layer alone. Atoms count as bonded within 1.22 times the sum of their covalent radii plus 0.1 Å, and hollows of different stacking aren't told apart. Wavenumbers are with the slab held still, so by the reduced mass the stretch of a bond to one of its atoms is too low, by up to about half where that atom is much the lighter. The layer is held still too, so the stretch of a heavy atom's bond to one of its light atoms can be several times too low. The layer's copies are spectators, and whatever the equation names is added to them. Every structure has that same count, which stay whole on the slab but are arranged anew, and its energy is taken against the layer alone, as its own search arranged it, which needn't be the lowest way. What is added can squeeze the spectators into the rest of a small cell, which can cost more than on a wide face at this coverage. Only a metal atom that is added, bare or in a complex, may bond to spectators, and not if one of its ligands is their like. Any other bond to one counts as another species, and so as another step. Whether such a layer would form, or last at a process's temperature, isn't tested here.", "the_layer_alone_in_rev-vdW-DF2": {"copies_by_their_bonds": {"N to 1 Al (×2)": 4}}, "known_errors": ["Against 9 binding energies of H, O and small molecules on Ru, Rh and Ir, derived from measurements, the mean absolute error was 0.33 eV (29% of the mean size) in rev-vdW-DF2, 0.49 (43%) in r²SCAN+rVV10, 0.33 (29%) in optB88-vdW and 0.29 (25%) in RPBE. In rev-vdW-DF2, all of them were too strong. RPBE's error is mostly that of NH₃ and two alkanes, which it binds too weakly or not at all. In rev-vdW-DF2, 7 differences between them of over 0.2 eV (0.61 on average) were 25% off, and 100% had the right sign. So rev-vdW-DF2 missed our pass mark (0.2 eV and 25%, with differences under 50% off and 85% right in sign). Trends between faces are barely tested. No measured case had a halogen, a precursor or a large ligand, or was on Mo or a compound.", "In all 26 whole reactions that were checked against tabulated enthalpies (of metal halides, carbonyls and RuO₄), all four methods put the way from the gaseous precursor to the film too far uphill, by a mean 1.6 to 1.9 eV a molecule (47% to 57% of the mean size). Their spread doesn't show this error, and how it's shared among the steps is unknown.", "That check is of clean faces. Among spectators only two values were checked, water's binding among O on Ru and CO's barrier to burning among O on Rh (with 0.44 of a layer, against the measured 0.5), and the mean absolute error was 0.18 eV (20% of the mean size) in rev-vdW-DF2, 0.33 (37%) in r²SCAN+rVV10, 0.18 (21%) in optB88-vdW and 0.27 (30%) in RPBE. These are too few for a pass.", "A lower arrangement may exist. A fragment that is no step's reactant has seldom had such a start.", "Of 161 random states and tops on covered faces, a search twice as long from another seed found one lower by over 0.1 eV for 29 (18%), by 1.12 eV at most, and only a higher one for 25. It found one for 1 of the 2 that had none.", "In 14 random cases with no spin in the narrower cells, VASP's r²SCAN+rVV10 gave the saddles' heights over their two ends within 0.008 eV of this program's on average (1.0% of their mean size), and 0.04 eV at worst."], "search": "The learned potential PET-MAD relaxed 68 starts, and then 32 changes to the lowest. Another learned potential relaxed the lowest again. DFT relaxed 4 of the proposed structures.", "reaction": "Al(solid) + 2 CH4(g) → Al(CH3)2* + H2(g)", "its_energy_eV": {"covered": {"rev-vdW-DF2": 1.01, "r²SCAN+rVV10": 0.93, "optB88-vdW": 0.86, "RPBE": 2.53, "range": "1.67 eV, 125% of their mean size (0.15 eV without RPBE)", "signs": "agree"}, "clean": {"rev-vdW-DF2": 0.85, "r²SCAN+rVV10": 0.88, "optB88-vdW": 0.69, "RPBE": 1.46}}, "rise_from_the_clean_face_eV": {"rev-vdW-DF2": 0.17, "r²SCAN+rVV10": 0.05, "optB88-vdW": 0.17, "RPBE": 1.08, "range": "1.03 eV, 280% of their mean size (0.12 eV without RPBE)", "signs": "agree"}, "in_rev-vdW-DF2": {"bonded": "Al to 4 Al and 1 Ru; C to 1 Al; Al to a spectator's N", "bonded_on_the_clean_face": "Al to 4 Al and 1 Ru; C to 1 Al", "bonds_to_the_slab_Å": {"Al1–Al(s)": [2.54, 2.77, 2.83, 2.96], "Al1–Ru(s)": [2.6], "C2–Al(s)": [2.27]}, "own_bonds_Å": {"Al1–C2": 2.14, "C2–H3": 1.1, "C2–H4": 1.1, "C2–H5": 1.11, "Al1–C6": 2.01, "C6–H7": 1.1, "C6–H8": 1.11, "C6–H9": 1.1}, "bader_charge_e": 0.51, "bader_charges_e": {"Al1": 2.11, "C2": -0.84, "H3": 0.01, "H4": -0.01, "H5": -0.02, "C6": -0.65, "H7": -0.02, "H8": -0.04, "H9": -0.03}, "work_function_eV": {"the_layer_alone": 2.05, "with_it": 2.06}, "wavenumbers_cm-1": "108 130 167 200 208 216 254 311 331 442 565 579 625 643 700 1152 1189 1378 1387 1398 1409 2889 2914 2955 2981 3013 3052", "to_the_nearest_spectators_Å": ["Al1–N(l) 2.03", "H7–H(l) 1.87", "H3–C(l) 2.40"], "structure_Å": "Al1 0.00 0.00 1.51; C2 -2.02 -0.05 2.20; H3 -3.04 0.28 1.93; H4 -2.11 -1.09 2.54; H5 -1.77 0.57 3.09; C6 0.55 -1.29 2.95; H7 1.62 -1.53 2.96; H8 0.29 -0.84 3.93; H9 -0.01 -2.24 2.88; Ru(s) 0.30 0.09 -1.06; Al(s) 0.37 2.33 -0.05; Al(s) 2.53 0.17 0.00; Al(s) -1.99 0.12 -0.06; Al(s) 0.34 -2.17 -0.19; N(l) 0.59 1.86 2.09; H(l) 3.00 -2.76 3.20; C(l) -5.07 1.35 2.60"}, "notes": ["Some of the clean face's values are from a cell of another width."], "run_times": ["a search for a fragment's layers with the learned potential PET-MAD (246 atoms): 6,100 s on 16 vCPUs (AMD EPYC).", "anneals by molecular dynamics, and relaxations with a learned potential, and not DFT (186 atoms): 142 s on one shared H100.", "relaxations with a learned potential, and not DFT, 2 runs (186 to 195 atoms): 2 s each on one shared H100.", "rev-vdW-DF2 relaxation of a slab in our DFT code, 8 runs (186 to 195 atoms): 341 to 580 s each on 16 vCPUs (AMD EPYC).", "rev-vdW-DF2 single point on a slab in our DFT code, with a search for lower electronic states, 4 runs (186 to 195 atoms): 67 to 484 s each on 16 vCPUs (AMD EPYC).", "a search for a fragment's poses with the learned potential PET-MAD (135 atoms): 609 s on 16 vCPUs (Intel Xeon).", "a search for a fragment's poses among spectators with the learned potential PET-MAD (195 atoms): 1,112 s on 16 vCPUs (Intel Xeon).", "r²SCAN+rVV10 single point on a slab in our DFT code, with a search for lower electronic states, 2 runs (186 to 195 atoms): 220 to 316 s each on 16 vCPUs (AMD EPYC).", "optB88-vdW single point on a slab in our DFT code, with a search for lower electronic states, 2 runs (186 to 195 atoms): 109 to 398 s each on 16 vCPUs (AMD EPYC, Intel Xeon).", "RPBE single point on a slab in our DFT code, with a search for lower electronic states, 2 runs (186 to 195 atoms): 143 to 210 s each on 16 vCPUs (Intel Xeon).", "rev-vdW-DF2 force constants of an adsorbate by finite differences in our DFT code, 2 runs (195 atoms): 767 to 1,278 s each on 16 vCPUs (AMD EPYC, Intel Xeon)."]}